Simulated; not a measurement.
{"formula": "Pd3SbP", "space_group": "P2_1/c", "property": "relaxed structure and formation energy", "method": {"name": "r²SCAN", "program": "dft", "known_error": "On compounds other than oxides and halides in our tests, it missed measured formation enthalpies by 0.06 eV per atom and volumes by 1.6% on average. Its competing phases and elements may have used any of our builds. Put on one zero, their energies agreed within 0.13 meV per atom in nine of ten, but about one magnetic run in fifty ended in another state."}, "notes": ["A learned potential took the relaxation's first steps, and DFT finished it. No distortion of lower symmetry was looked for, except any that an order of spins or orbitals brings, so the crystal may be unstable against one.", "The values with spin–orbit coupling rest on a further run, with no atom moved. All the others leave it out.", "The hull is built from a list of measured and predicted phases of these elements, in the same method. Most of those were relaxed by a learned potential and then loosely by DFT, which in a few left the potential's cell as it was.", "In our tests the cohesive energies of 22 transition metals missed by 0.4 eV per atom on average, and a compound carries its elements' errors in proportion.", "The states at the Fermi level are averaged over about 0.1 eV.", "A label such as Pd1 counts that element's sites, in the structure's order.", "Our list of phases has no other structure of this formula, so none was compared."], "structure": {"cell": {"a": 7.054, "b": 5.504, "c": 9.051, "beta": 101.74}, "sites": [["Pd", "4e", 0.0254, 0.1875, 0.3054], ["Pd", "4e", 0.231, 0.0339, 0.0758], ["Pd", "4e", 0.3627, 0.6837, 0.8905], ["Sb", "4e", 0.4136, 0.1972, 0.8391], ["P", "4e", 0.0494, 0.6907, 0.9509]], "relaxed_in": "r²SCAN", "before_relaxation": {"source": "a calculated one from the Alexandria database", "space_group": "P2_1/c", "cell": {"a": 7.094, "b": 5.516, "c": 9.155, "beta": 102.23}, "sites": [["Pd", "4e", 0.0223, 0.1849, 0.3051], ["Pd", "4e", 0.2301, 0.0364, 0.0755], ["Pd", "4e", 0.3646, 0.6807, 0.8931], ["Sb", "4e", 0.4112, 0.1905, 0.8365], ["P", "4e", 0.0503, 0.6912, 0.951]]}}, "values": {"formation_energy_eV_per_atom": -0.399, "energy_above_hull_meV_per_atom": 77, "cohesive_energy_eV_per_atom": 4.05, "band_gap_eV": 0.0, "states_at_fermi_level_per_eV_per_atom": 0.31, "unenhanced_sommerfeld_coefficient_mJ_per_K2_per_mol_of_atoms": 0.74, "density_g_per_cm3": 9.11, "volume_Å3_per_atom": 17.2, "magnetic_order": "none", "formation_energy_with_spin_orbit_eV_per_atom": -0.393, "band_gap_with_spin_orbit_eV": 0.0, "states_at_fermi_level_with_spin_orbit_per_eV_per_atom": 0.31, "dimensions_of_bonding": 3, "is_polar": false, "nearest_neighbours_Å": {"Pd–P": 2.37, "Pd–Sb": 2.71}, "neighbours": {"Pd1": "3 P (2 at 2.37 and 1 at 2.45 Å), 1 Sb at 2.77 Å and 7 Pd at 2.89 to 3.11 Å", "Pd2": "2 P at 2.43 and 2.46 Å (96° apart), 3 Sb (1 at 2.78, 1 at 2.86 and 1 at 2.88 Å) and 5 Pd at 2.83 to 3.05 Å", "Pd3": "1 P at 2.38 Å, 4 Sb at 2.71 to 2.90 Å and 6 Pd at 2.83 to 3.22 Å", "Sb": "8 Pd at 2.71 to 2.90 Å", "P": "6 Pd at 2.37 to 2.46 Å and 1 P at 2.44 Å"}, "shortest_distances_of_other_pairs_Å": {"Sb–Sb": 3.53}, "lowest_mixture_of_other_formulas": [{"formula": "Pd3P", "space_group": "Pnma", "share_of_atoms": 0.48, "formation_energy_eV_per_atom": -0.509, "structure_is_from": "the Materials Project"}, {"formula": "PdSb", "space_group": "P6_3/mmc", "share_of_atoms": 0.4, "formation_energy_eV_per_atom": -0.429, "structure_is_from": "the Materials Project"}, {"formula": "PdP2", "space_group": "C2/c", "share_of_atoms": 0.12, "formation_energy_eV_per_atom": -0.497, "structure_is_from": "the Materials Project"}], "energy_above_that_mixture_meV_per_atom": 77}, "notes_on_the_results": {"notes": ["Through its 3 P, Pd1 shares an edge with 1 Pd, and corners with 13 Pd (Pd–P–Pd 73 to 152°). Through its 2 P, Pd2 shares an edge with 1 Pd, and corners with 8 Pd (Pd–P–Pd 72 to 152°). Through its 1 P, Pd3 shares corners with 5 Pd (Pd–P–Pd 72 to 139°). That count leaves out Sb.", "The formation energy is relative to fcc Pd (ferromagnetic in r²SCAN, unlike the real metal; the moments lower that metal by about 10 meV per Pd atom), rhombohedral Sb and black P (measured enthalpies usually start from red P or else from white P, which lies higher).", "No lower state came from starting with parallel spins."]}, "run_times": {"relaxation_and_ground_state": ["The learned potential PET-MAD, first guess at the structure, which DFT may not use (20 atoms): 25 s on 4 vCPUs (Intel Xeon).", "r²SCAN single point (20 atoms, 36 k-points, spin-polarised): 53 s on 4 vCPUs (Intel Xeon).", "r²SCAN single point, 4 runs (20 atoms): from 13 s (96 k-points, light settings) to 44 s (96 k-points, spin-polarised, light settings) on 16 vCPUs (Intel Xeon), summing to 2.0 min.", "r²SCAN relaxation (20 atoms, 120 k-points, 9 steps): 61 s on 16 vCPUs (Intel Xeon).", "r²SCAN single point with band energies (20 atoms, 144 k-points, bands at 220 k-points): 41 s on 16 vCPUs (Intel Xeon).", "r²SCAN single point with density of states (20 atoms, 64 k-points, 512-point k-mesh for the density of states): 51 s on 16 vCPUs (Intel Xeon).", "r²SCAN+SOC single point with density of states (20 atoms, 64 k-points, 512-point k-mesh for the density of states): 2.1 min on 16 vCPUs (Intel Xeon).", "Together these used 1.9 vCPU-hours."]}}